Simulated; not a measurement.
{"formula": "C4H7KO6", "space_group": "Cc", "property": "relaxed structure and formation energy", "method": {"name": "r²SCAN+rVV10", "program": "dft", "known_error": "On molecular and organic crystals with hydrogen in our tests, none with a Hubbard U, it put 14 formation energies 0.1 eV per atom below their measured enthalpies, and made volumes 5% too small, on average. Its competing phases and elements may have used one too. Put on one zero, their energies agreed within 0.13 meV per atom in nine of ten, but about one magnetic run in fifty ended in another state."}, "notes": ["The hull is built from a list of measured and predicted phases of these elements, in the same method. Most of those were relaxed by a learned potential and then loosely by DFT, which in a few left the potential's cell as it was.", "The formation energy leaves out zero-point energy, which matters with so much hydrogen.", "An organic compound can lie far above the hull and still keep, since its bonds change only over high barriers.", "The groups are judged by their atoms' distances, and leave out bonds to metals.", "A label such as H1 counts that element's sites, in the structure's order.", "The formation energy is relative to bcc K, H₂ molecules, graphite and O₂ molecules.", "Our list of phases has no other structure of this formula, so none was compared.", "The gap in r²SCAN+rVV10 is typically 20 to 30% too narrow, by our tests."], "values": {"formation_energy_eV_per_atom": -0.986, "energy_above_hull_meV_per_atom": 103, "cohesive_energy_eV_per_atom": 4.61, "band_gap_eV": 5.04, "gap_is_direct": false, "least_direct_gap_eV": 5.09, "density_g_per_cm3": 1.83, "volume_Å3_per_atom": 9.59, "magnetic_order": "none", "covalent_groups_of_non_metals_per_formula_unit": {"C4H5O5": 1, "H2O": 1}, "dimensions_of_bonding": 3, "is_polar": true, "nearest_neighbours_Å": {"H–O": 0.98, "H–C": 1.09, "C–O": 1.22, "K–O": 2.65}, "neighbours": {"K": "8 O at 2.65 to 3.05 Å [1 more O at 3.48 Å]", "H1, H2 and H5": "1 C at 1.09 to 1.10 Å", "H3": "1 O at 1.06 Å, facing 1 O at 1.45 Å (O–H···O 175°)", "H4": "1 O at 1.00 Å, facing 1 O at 1.60 Å (O–H···O 167°)", "H6 and H7": "1 O at 0.98 Å, facing 1 O at 1.78 to 1.81 Å (O–H···O 165 to 172°)", "C1": "2 H at 1.09 Å (110° apart) and 2 C at 1.52 and 1.53 Å (C–C–C 109°)", "C2 and C3": "2 O at 1.22 to 1.31 Å (125° apart) and 1 C at 1.52 Å", "C4": "1 H at 1.10 Å, 1 O at 1.41 Å and 2 C at 1.52 and 1.53 Å", "O1 and O6": "1 C at 1.22 to 1.24 Å and 2 K at 2.65 to 2.85 Å", "O2": "1 C at 1.29 Å and 1 K at 2.93 Å", "O3 and O4": "1 H at 1.00 to 1.06 Å, 1 C at 1.31 to 1.41 Å and 1 K at 2.82 to 3.05 Å", "O5": "2 H at 0.98 Å (108° apart) and 1 K at 2.90 Å"}, "shortest_distances_of_other_pairs_Å": {"K–K": 3.99}, "lowest_mixture_of_other_formulas": [{"formula": "H2O", "space_group": "R-3", "share_of_atoms": 0.5, "formation_energy_eV_per_atom": -1.067, "structure_is_from": "the Materials Project"}, {"formula": "KHCO3", "space_group": "P-1", "share_of_atoms": 0.333, "formation_energy_eV_per_atom": -1.664, "structure_is_from": "the Materials Project"}, {"formula": "C", "share_of_atoms": 0.167}], "energy_above_that_mixture_meV_per_atom": 103}, "measured": ["The calculation began from the structure of COD 2214460 (Ou and Ng, Acta Crystallographica E, 2007, doi:10.1107/S1600536807030619).", "Measured: volume 9.98 Å³/atom (291 K, diffraction)."], "structure": {"cell": {"a": 10.377, "b": 10.303, "c": 7.541, "beta": 121.08}, "sites": [["K", "4a", 0.0027, 0.0634, 0.0018], ["H", "4a", 0.0326, 0.3095, 0.6596], ["H", "4a", 0.157, 0.4378, 0.6864], ["H", "4a", 0.1744, 0.3237, 0.2513], ["H", "4a", 0.2821, 0.0542, 0.7719], ["H", "4a", 0.3632, 0.2801, 0.7964], ["H", "4a", 0.3126, 0.104, 0.0829], ["H", "4a", 0.4237, 0.121, 0.325], ["C", "4a", 0.1488, 0.3436, 0.7464], ["C", "4a", 0.1865, 0.2313, 0.4896], ["C", "4a", 0.2026, 0.3565, 0.9753], ["C", "4a", 0.247, 0.2445, 0.7201], ["O", "4a", 0.1038, 0.142, 0.3868], ["O", "4a", 0.1055, 0.3313, 0.0279], ["O", "4a", 0.2263, 0.3273, 0.4145], ["O", "4a", 0.2367, 0.127, 0.8086], ["O", "4a", 0.3285, 0.082, 0.2189], ["O", "4a", 0.3352, 0.388, 0.0974]], "relaxed_in": "r²SCAN+rVV10", "before_relaxation": {"source": "a measured one from the Crystallography Open Database", "space_group": "Cc", "cell": {"a": 10.534, "b": 10.494, "c": 7.564, "beta": 120.8}, "sites": [["K", "4a", 0, 0.0625, 0], ["H", "4a", 0.0477, 0.3151, 0.6729], ["H", "4a", 0.157, 0.4236, 0.6921], ["H", "4a", 0.1844, 0.3079, 0.288], ["H", "4a", 0.3143, 0.0933, 0.8621], ["H", "4a", 0.3482, 0.2717, 0.786], ["H", "4a", 0.3621, 0.0636, 0.1381], ["H", "4a", 0.3632, 0.145, 0.2751], ["C", "4a", 0.1503, 0.3418, 0.7466], ["C", "4a", 0.1835, 0.2304, 0.4852], ["C", "4a", 0.2049, 0.3543, 0.9753], ["C", "4a", 0.245, 0.2435, 0.7164], ["O", "4a", 0.1024, 0.1425, 0.3851], ["O", "4a", 0.111, 0.3267, 0.0299], ["O", "4a", 0.2244, 0.3251, 0.4108], ["O", "4a", 0.2334, 0.1285, 0.8048], ["O", "4a", 0.3351, 0.0749, 0.2211], ["O", "4a", 0.3346, 0.3883, 0.0947]]}}, "notes_on_the_results": {"notes": ["DFT reaches this structure both by itself and after a learned potential has taken the relaxation's first steps. No distortion of lower symmetry was looked for, except any that an order of spins or orbitals brings, so the crystal may be unstable against one.", "The relaxed crystal is itself among the listed phases, and the Materials Project or the COD lists a sample in its space group.", "No moments survive from a start with parallel spins.", "The band gap is indirect, from a point near k = (0.42, 0, −0.6) to Γ. The least direct gap lies at Γ. Here k is in the reciprocal axes of the conventional cell."]}, "run_times": {"relaxation_and_ground_state": ["The learned potential PET-MAD, first guess at the structure, which DFT may not use (36 atoms): 27 s on 4 vCPUs (AMD EPYC).", "r²SCAN+rVV10 single point, 3 runs (36 atoms): from 10 s (3×3×3 k-mesh, spin-polarised) to 15 s (100 k-points) on 16 vCPUs (AMD EPYC), summing to 38 s.", "r²SCAN+rVV10 relaxation, 2 runs (36 atoms): 17 s (3×3×3 k-mesh, 12 steps) and 24 s (24 k-points, 14 steps) on 16 vCPUs (AMD EPYC).", "r²SCAN+rVV10 single point with band energies, 2 runs (36 atoms, 32 k-points): 12 s (bands at 16 k-points) and 21 s (bands at 74 k-points) on 16 vCPUs (AMD EPYC).", "Together these used 32 vCPU-minutes."]}}